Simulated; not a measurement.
{"formula": "Rb2LiCoF6", "space_group": "Immm", "property": "effective masses", "method": {"name": "r²SCAN+U without spin–orbit coupling or phonons, as the bare bands' conductivity masses, averaged over each edge's carriers at 300 K", "program": "The DFT code and BoltzTraP2 26.3.1"}, "notes": ["A carrier's mass is the harmonic mean over directions.", "The distance to the next band is the least at one k-point, among the states within 0.1 eV of the edge.", "The masses are averaged over magnetic domains.", "The moments are held in their order, which a real crystal may have lost at 300 K. Another order, even of nearly the same energy, can halve or double a heavy mass.", "Values are capped at 50 mₑ. A heavier mass is only rough, and the interpolation's noise can make it far too light.", "These masses can depend strongly on the U, and with the same U two codes differed by a quarter in one of our tests. Real carriers in such a crystal may hop as small polarons, which are left out.", "The remaining notes are on the crystal's structure and ground state.", "In our tests on five chlorides and bromides, the gap in r²SCAN with a U was up to 1.5 eV too narrow. We have tested no fluoride, whose gap may be several eV too narrow.", "r²SCAN+U can choose the wrong magnetic order, or give one to a crystal that really has none.", "With a U, an order of the d orbitals can distort a crystal far more than it really does."], "caution": "Some of these results are doubtful; see the notes after them.", "values": {"electron_mass_mₑ": "over 50", "electron_masses_by_direction_mₑ": {"along c": "over 50", "along b": "over 50", "along a": "over 50"}, "electron_density_of_states_mass_mₑ": 26, "effective_density_of_conduction_states_at_300_K_per_cm3": 3.3e+21, "distance_to_the_next_conduction_band_of_its_spin_eV": 0.15, "hole_mass_mₑ": 30, "hole_masses_by_direction_mₑ": {"along c": 23, "along a": 33, "along b": 39}, "hole_density_of_states_mass_mₑ": 19, "effective_density_of_valence_states_at_300_K_per_cm3": 2.1e+21, "distance_to_the_next_valence_band_of_its_spin_eV": 0.0}, "structure": {"cell": {"a": 5.756, "b": 5.809, "c": 8.148}, "sites": [["Rb", "4i", 0, 0, 0.2512], ["Li", "2b", 0, 0.5, 0.5], ["Co", "2d", 0.5, 0, 0.5], ["F", "4j", 0.5, 0, 0.2587], ["F", "8n", 0.2328, 0.2631, 0]], "relaxed_in": "r²SCAN+U (U = 2.3 eV on Co)", "starting_structure": "a calculated one from the Materials Project"}, "ground_state": {"method": "r²SCAN+U", "program": "dft", "energy_above_hull_meV_per_atom": 8, "magnetic_order": "antiferromagnetic"}, "notes_on_the_results": {"notes": ["Electrons: 90 mₑ along c, 170 along b and 170 along a, with a harmonic mean of 130. Their density-of-states mass, with all bands and valleys, is 26.0 mₑ. At the edge's own wavevector, the next band of its spin lies 0.25 eV higher. Among the states within 0.1 eV of the edge, that vertical distance falls to about 0.15 eV.", "The magnetic cell is twice as large as the crystal's primitive cell. That folds the bands, so the next band can be the same one, brought from another wavevector.", "The remaining notes are on the crystal's structure and ground state.", "The crystal's structure is within 0.1 Å of space group Fm-3m.", "The crystal's relaxation began in space group Fm-3m with 10 atoms in the primitive cell, and didn't keep that symmetry.", "The crystal lies 8 meV per atom above another structure of this formula, one from our own calculations in space group P-1."], "on_the_method": {"known_error": "We have no test on magnets or on bands as narrow as its electrons' and holes', whose masses depend strongly on the functional and the U, and whose real carriers often hop as small polarons."}}, "run_times": {"this_property": ["r²SCAN+U single point with band energies, 5 runs (20 atoms, 150 k-points, spin-polarised): from 28 s (bands at 57 k-points) to 65 s (bands at 320 k-points) on 16 vCPUs (Intel Xeon), summing to 3.5 min.", "BoltzTraP2, band interpolation and Boltzmann transport (20 atoms, 10 bands, 305 irreducible k-points): 5 s on 4 vCPUs (AMD EPYC).", "Together these used 57 vCPU-minutes."]}}